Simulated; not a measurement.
{"formula": "Nb2V3W2", "space_group": "C2/m", "property": "electric field gradients and quadrupole couplings", "method": {"name": "r²SCAN", "program": "dft", "known_error": "In our tests on 74 crystals, 83 quadrupole couplings of various elements lay typically 10% from the measured ones, and within 25% four times in five, though small ones can be far off."}, "notes": ["The gradients are for atoms at rest. Vzz is the tensor's principal value of largest size. A coupling is the size of eQVzz/h, for the isotope's tabulated quadrupole moment Q (Stone, IAEA, INDC(NDS)-0833, 2021). A site's number counts its element's sites in the structure's order.", "Spin–orbit coupling is left out, which can move the gradients at and beside W. In our tests it moved some heavy elements' by next to nothing, and Bi's in Bi₂Se₃ by over half.", "We haven't compared a gradient at W with measurement, so the known error doesn't cover it."], "caution": "Some of these results are doubtful; see the notes after them.", "structure": {"cell": {"a": 18.229, "b": 4.315, "c": 2.747, "beta": 94.99}, "sites": [["Nb", "4i", 0.2885, 0, 0.8641], ["V", "2a", 0, 0, 0], ["V", "4i", 0.1356, 0, 0.424], ["W", "4i", 0.4316, 0, 0.2921]], "relaxed_in": "r²SCAN", "starting_structure": "a calculated one from the Alexandria database"}, "values": {"sites": {"Nb": {"Vzz_1e21_V_per_m2": -6.72, "asymmetry": 0.13, "Vzz_axis": "along its bonds to V and W", "isotope": "93Nb", "quadrupole_coupling_size_MHz": 52.0, "highest_NQR_line_MHz": 8.65}, "V1": {"Vzz_1e21_V_per_m2": -1.75, "asymmetry": 0.82, "isotope": "51V", "quadrupole_coupling_size_MHz": 2.2, "highest_NQR_line_MHz": 0.439}, "V2": {"Vzz_1e21_V_per_m2": -1.27, "asymmetry": 0.5, "isotope": "51V", "quadrupole_coupling_size_MHz": 1.59, "highest_NQR_line_MHz": 0.332}, "W": {"Vzz_1e21_V_per_m2": -8.12, "asymmetry": 0.46}}}, "ground_state": {"method": "r²SCAN", "program": "dft", "energy_above_hull_meV_per_atom": 87, "magnetic_order": "none"}, "notes_on_the_results": {"notes": ["By Löwdin's projections, Nb's d orbitals hold 4.52 electrons, and dxy + dx²−y² − (dxz + dyz)/2 − dz² is +0.08, with z along the axis of Vzz. These counts move charge from anions to cations, so they compare only between sites with like neighbours, and to about 0.03 electron. A positive imbalance makes Vzz more positive, but uneven p orbitals, which aren't counted, often outweigh it.", "At V1, V2 and W, a coarser mesh of k-points may change the gradient by up to a quarter, or by 0.04 × 10²¹ V/m² where it is small.", "Where the asymmetry is near 1, Vzz's sign and axis say little."]}, "run_times": {"this_property": ["r²SCAN single point with electric field gradients, 2 runs (7 atoms): 21 s (3,840 k-points) and 28 s (1,800 k-points) on 16 vCPUs.", "r²SCAN single point (7 atoms, 832 k-points): 7 s on 16 vCPUs (AMD EPYC).", "Together these used 15 vCPU-minutes."]}}